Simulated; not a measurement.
{"formula": "VNbO5", "space_group": "C2/c", "property": "random alloy", "of": {"alloy": "(V1-xNbx)2O5", "x": 0.5}, "method": {"name": "r²SCAN on a special quasirandom cell of 112 atoms, at 0 K and without the entropy of mixing; the gap is HSE06's without spin–orbit coupling, self-consistent on one k-point, plus what a dense mesh adds in the end members, and with degenerate band edges averaged", "program": "The DFT code, and icet 4.0 for the arrangement", "known_error": "In our tests on 25 oxides of early transition metals to which it gave 2 to 4 eV, HSE06 missed the measured gap, mostly an edge of absorption, by 0.4 eV on average, and was usually too wide; in 15 alloys, mostly of tetrahedral semiconductors, its bowing was 0.2 eV off on average."}, "notes": ["A point with no name holds a band edge of an end member, and in the alloy may lie on a valley's slope.", "The formation energy is relative to bcc V, bcc Nb and O₂ molecules.", "The V₂O₅ on the hull lies 12 meV per atom below a measured form, which is in space group Pmmn (COD 2020756).", "Coordinates of k are in the reciprocal axes of the conventional cell."], "structure": {"cell": {"a": 12.321, "b": 4.777, "c": 5.488, "beta": 104.16}, "sites": [[{"V": 0.5, "Nb": 0.5}, "8f", 0.1406, 0.2407, 0.2439], ["O", "4e", 0, 0.1099, 0.25], ["O", "8f", 0.1094, 0.4417, 0.9782], ["O", "8f", 0.2048, 0.0681, 0.6315]], "relaxed_in": "r²SCAN", "starting_structure": "one between the relaxed V2O5 and Nb2O5, both begun in the structure of V2O5, which is a calculated one from the Materials Project"}, "values": {"band_gap_eV": 3.09, "band_gap_with_spin_orbit_eV": 3.09, "gap_type": "indirect", "valence_top_at": "near k = (0.33, 0.02, −0.11)", "conduction_bottom_at": "near k = (0.75, 0, −0.37)", "least_direct_gap_eV": 3.37, "gaps_to_the_conduction_edge_at_other_points_eV": {"near k = (0.9, 0, −0.2)": 3.23, "zone-boundary point k = (1, 0, 0)": 3.25, "zone-boundary point k = (0.5, 0.5, 0)": 3.44, "near k = (0, 0.55, 0)": 3.47, "near k = (0.1, 0.45, 0.04)": 3.49}, "bowing_at_this_x_eV": 1.1, "end_members_gaps_in_this_structure_eV": {"V2O5": 2.64, "Nb2O5": 4.07}, "mixing_energy_meV_per_atom": 14.6, "interaction_parameter_eV_per_shared_site": 0.205, "formation_energy_eV_per_atom": -2.644, "density_g_per_cm3": 4.75, "volume_Å3_per_atom": 11.19, "volume_above_vegards_law_percent": 0.7}, "ground_state": {"method": "r²SCAN", "program": "dft", "energy_above_hull_meV_per_atom": 74}, "notes_on_the_results": {"notes": ["Among measured and predicted phases the hull is of NbVO5 (P2_1/c), and lies 59 meV per atom below the end members in this structure, from which the mixing energy is taken.", "The structure is the supercell's average, in V2O5's symmetry, and the atoms lie up to 0.18 Å from its sites. A learned potential took the relaxation's first steps, and DFT finished it.", "The crystal lies 74 meV per atom above another structure of this formula, one from the Materials Project in space group P2_1/c. That structure has a formation energy of −2.718 eV per atom and 16.3 Å³ per atom, and is listed with 56 atoms in its primitive cell. On its own mesh of k-points, that structure's gap is 2.4 eV in r²SCAN."]}, "run_times": {"this_property": ["The learned potential PET-OMat, first guess at the structure, which DFT may not use (14 atoms): 9 s on 4 vCPUs (AMD EPYC).", "r²SCAN single point, 2 runs (14 atoms): 13 s (280 k-points) and 14 s (64 k-points, spin-polarised) on 4 vCPUs (AMD EPYC).", "r²SCAN relaxation (14 atoms, 64 k-points, 7 steps): 11 s on 4 vCPUs (AMD EPYC).", "r²SCAN single point with band energies (14 atoms, 64 k-points, bands at 149 k-points): 7 s on 16 vCPUs (AMD EPYC).", "r²SCAN single point with band energies, 2 runs (14 atoms, 64 k-points): 7 s (bands at 20 k-points) and 8 s (bands at 27 k-points) on 4 vCPUs (AMD EPYC).", "The learned potential PET-MAD, first guess at the structure, which DFT may not use (14 atoms): 10 s on 4 vCPUs (AMD EPYC).", "r²SCAN single point, 4 runs (14 atoms): from 10 s (64 k-points) to 16 s (240 k-points) on 4 vCPUs (AMD EPYC), summing to 49 s.", "r²SCAN relaxation, 2 runs: 7 s (14 atoms, 60 k-points, 6 steps) and 60 s (112 atoms, 2×2×2 k-mesh, 7 steps) on 16 vCPUs (AMD EPYC).", "r²SCAN single point with band energies, 2 runs: 7 s (14 atoms, 60 k-points, bands at 135 k-points) and 47 s (112 atoms, 1 k-point, bands at 11 k-points) on 16 vCPUs (AMD EPYC).", "r²SCAN single point with band energies, 4 runs (14 atoms): from 7 s (8 k-points, bands at 8 k-points) to 10 s (60 k-points, bands at 42 k-points) on 4 vCPUs (AMD EPYC), summing to 33 s.", "The learned potential PET-MAD, relaxations of the shaken end members, with the choice of their supercell (112 atoms): 56 s on 4 vCPUs (AMD EPYC).", "HSE06 single point with band energies, 4 runs (14 atoms, bands at 8 k-points): from 15 s (36 k-points) to 24 s (8 k-points) on 16 vCPUs (AMD EPYC), summing to 71 s.", "icet and the learned potential PET-MAD, search for a special quasirandom structure, and its relaxation to start DFT from (112 atoms): 2.2 min on 4 vCPUs (AMD EPYC).", "r²SCAN+SOC single point with band energies, 2 runs (14 atoms, 8 k-points, bands at 8 k-points): 14 to 17 s each on 4 vCPUs (AMD EPYC).", "HSE06 single point with unfolded bands (112 atoms, 1 k-point, bands at 8 k-points): 67 min on 16 vCPUs (Intel Xeon).", "Together these used 19 vCPU-hours.", "Its runs, timed or not, include those on its pure end members."]}}